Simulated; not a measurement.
{"formula": "LaMnGe2", "space_group": "Cmcm", "property": "electric field gradients and quadrupole couplings", "method": {"name": "r²SCAN", "program": "dft", "known_error": "In our tests on 74 crystals, none a known magnet or with a U, 83 quadrupole couplings lay typically 10% from the measured ones, but small ones can be far off, and in four salts with nearly degenerate d orbitals Fe's Mössbauer splittings were mostly 1.6 to 3 times too large."}, "notes": ["The gradients are for atoms at rest. Vzz is the tensor's principal value of largest size. A coupling is the size of eQVzz/h, for the isotope's tabulated quadrupole moment Q (Stone, IAEA, INDC(NDS)-0833, 2021). A site's number counts its element's sites in the structure's order.", "The gradients are those of the magnetic state, whose order, uneven filling of the orbitals or slight distortion can give a site a gradient or an asymmetry that the structure's symmetry forbids. Where it makes a site's atoms differ, the largest is given. An NQR line leaves out the hyperfine field of that order, which would split it.", "The remaining notes are on the crystal's structure and ground state.", "r²SCAN can give a metal moments that are too large, or that the real one lacks, and can choose the wrong order."], "caution": "Some of these results are doubtful; see the notes after them.", "values": {"sites": {"La": {"Vzz_1e21_V_per_m2": -0.83, "asymmetry": 0.56, "isotope": "139La", "quadrupole_coupling_size_MHz": 4.15, "highest_NQR_line_MHz": 0.859}, "Mn": {"Vzz_1e21_V_per_m2": 0.39, "asymmetry": 0.1, "Vzz_axis": "along c", "isotope": "55Mn", "quadrupole_coupling_size_MHz": 3.09, "highest_NQR_line_MHz": 0.925}, "Ge1": {"Vzz_1e21_V_per_m2": 12.6, "asymmetry": 0.03, "isotope": "73Ge", "quadrupole_coupling_size_MHz": 59.8, "highest_NQR_line_MHz": 9.97}, "Ge2": {"Vzz_1e21_V_per_m2": -11.2, "asymmetry": 0.14, "isotope": "73Ge", "quadrupole_coupling_size_MHz": 53.2, "highest_NQR_line_MHz": 8.85}}}, "structure": {"cell": {"a": 4.288, "b": 18.602, "c": 4.265}, "sites": [["La", "4c", 0, 0.0994, 0.25], ["Mn", "4c", 0, 0.751, 0.25], ["Ge", "4c", 0, 0.3246, 0.25], ["Ge", "4c", 0, 0.4647, 0.25]], "relaxed_in": "r²SCAN", "starting_structure": "a calculated one, made by putting other elements into a structure from the Materials Project or the Crystallography Open Database and relaxing it with the learned potential PET-OMat"}, "ground_state": {"method": "r²SCAN", "program": "dft", "energy_above_hull_meV_per_atom": 15, "magnetic_order": "antiferromagnetic"}, "notes_on_the_results": {"notes": ["By Löwdin's projections, Mn's d orbitals hold 5.58 electrons, and dxy + dx²−y² − (dxz + dyz)/2 − dz² is +0.05, with z along the axis of Vzz. These counts move charge from anions to cations, so they compare only between sites with like neighbours, and to about 0.03 electron. A positive imbalance makes Vzz more positive, but uneven p orbitals, which aren't counted, often outweigh it.", "At La, Ge1 and Ge2, a coarser mesh of k-points may change the gradient by up to a quarter, or by 0.04 × 10²¹ V/m² where it is small."]}, "run_times": {"this_property": ["r²SCAN single point with electric field gradients, 2 runs (16 atoms, spin-polarised): 33 s (256 k-points) and 59 s (624 k-points) on 16 vCPUs (AMD EPYC).", "r²SCAN single point (16 atoms, 256 k-points, spin-polarised): 29 s on 16 vCPUs (AMD EPYC).", "Together these used 32 vCPU-minutes."]}}